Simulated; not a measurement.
{"step": "C2H5* → C2H4* + H*", "face": "hexagonal MoSi₂(10-11)", "about": "Part of a network of reactions for the thermal atomic layer deposition of MoSi2 on itself. The slab was cut from the crystal at rev-vdW-DF2's lattice (a = 4.612, c = 6.600 Å), and is 6.8 Å thick, with its lowest 45% of atoms held and Si outermost. In rev-vdW-DF2 it had the lowest surface energy, by only 0.7%, of 24 endings of 6 low-index faces that aren't polar, each in its smallest cell, at chemical potentials midway between those of the film's equilibria with its two neighbouring solids. In rev-vdW-DF2's tests of this slab with Cl, CO and an adatom, a finer k-mesh than the energies' moved an energy of adsorption by up to 0.02 eV (1.5%), a wider cell (where the site was the same) by 0.02 eV (1.3%), and more held layers by 0.03 eV (2.0%), where the percentages are of those energies' mean size. The solid MoSi2 of a cycle's reactions is the usual form, against which this one's static energy is +0.028 eV an atom in rev-vdW-DF2. The film is taken to be this form of the crystal, though it may grow in another, or be amorphous.", "method": "Plane-wave PAW DFT in our DFT code. rev-vdW-DF2 made the structures and vibrations, from starts that learned potentials proposed, and r²SCAN+rVV10, optB88-vdW and RPBE are single points on those structures. optB88-vdW is close kin to rev-vdW-DF2, so their agreement shows little, and RPBE has no dispersion, so it binds large fragments too weakly. A star marks what is adsorbed. Each fragment is alone in its cell on a clean face, where a film that grows is crowded and rough. Energies are electronic, with no zero-point energy unless they say so. The slab is Mo18Si42, with its lowest 27 atoms held, in a cell of 1.07 nm² by 22.5 Å, with a dipole correction. Its k-mesh is 2×2 shifted for structures and 3×3 for energies, which are extrapolated from a Gaussian smearing of 0.2 eV. Each energy had a search for lower electronic states. rev-vdW-DF2's also tested for a magnet, and the other methods have spin only where it found one. Wavenumbers are with the slab held still, so by the reduced mass the stretch of a bond to one of its atoms is too low, by up to about half where that atom is much the lighter. Reactants and products are each at their lowest found, and apart, from runs that aren't among those timed here. Atoms count as bonded within 1.22 times the sum of their covalent radii plus 0.1 Å, and hollows of different stacking aren't told apart.", "search": "The learned potential PET-MAD began 18 scans and 40 guesses with the bonds half made, and refined the lowest, which it also tried at 24 other places. Another learned potential climbed from 32 copies of the lowest tops. DFT tried 3 of the lowest paths, and a lower one may exist. Moves between sites and conformers are taken to be faster than the step. One calculator jumped between all these structures, which is the likely cause of any warning on its trajectory's energy.", "known_errors": ["Against 15 barriers of small molecules on Ru, Rh, Ir and NiAl, derived from measurements (three are those of functionals that match molecular beams, one of them RPBE), the mean absolute error was 0.41 eV (46% of the mean size) in rev-vdW-DF2, 0.50 (55%) in r²SCAN+rVV10, 0.35 (39%) in optB88-vdW and 0.16 (18%) in RPBE. On average rev-vdW-DF2 put the 7 from the gas 0.56 eV (77%) too low, the 5 splittings on the surface 0.29 eV (31%) too low and the 3 recombinations 0.28 eV (22%) too high. In rev-vdW-DF2, 29 differences between them of over 0.2 eV (0.87 on average) were 58% off, and 86% had the right sign. So rev-vdW-DF2 missed our pass mark (0.2 eV and 25%, with differences under 50% off and 85% right in sign). RPBE met it. Trends between faces are barely tested. No measured case had a halogen, a precursor or a large ligand, or was on Mo or a silicide.", "A random 162 steps were searched again on PET-MAD alone, about three times as hard and from another seed. In rev-vdW-DF2 its top was over 0.1 eV lower (about 14% of a typical barrier) in 24, and that much higher in 11. Only 10 of the lower ones were converged saddles that lead to the products, and those were at most 0.5 eV lower.", "As a test of the program alone, VASP made r²SCAN+rVV10 single points on the same structures for 1099 steps of smaller fragments without spin. Its barriers differed from our DFT code's by a mean 0.004 eV (0.6% of their mean size), and by at most 0.03."], "outcome": "The top is a saddle that was converged on DFT's forces, with a negative curvature along its mode. DFT relaxations from its two sides gave the structures before and after it. Those could stop at 0.05 eV/Å, so either may be a shelf and no true minimum.", "top_above_the_reactants_eV": {"rev-vdW-DF2": 1.3, "r²SCAN+rVV10": 1.33, "optB88-vdW": 1.36, "RPBE": 1.59, "range": "0.29 eV, 21% of their mean size (0.06 eV without RPBE)"}, "reaction_energy_eV": {"rev-vdW-DF2": -0.13, "r²SCAN+rVV10": -0.24, "optB88-vdW": -0.09, "RPBE": 0.01, "range": "0.25 eV, 213% of their mean size (0.15 eV without RPBE)", "signs": "too near zero to tell"}, "rates": {"about": "By transition-state theory, at kT/h over the highest in free energy of the top and the two sides, with no tunnelling, diffusion or count of equivalent paths. Where two fragments meet, a constant is per site, and is to be multiplied by both coverages. The adsorbate's atoms vibrate harmonically on a rigid slab, with imaginary modes and those under 50 cm⁻¹ raised to that, which understates the entropy of what is loosely bound.", "°C": [200, 300, 400], "forward": {"rev-vdW-DF2_zero_point_change_to_the_top_eV": -0.17, "rev-vdW-DF2_prefactor_over_the_top_at_300_°C_per_s": "6.4e+11", "log10_rate_constant_per_s": {"rev-vdW-DF2": [-0.3, 1.9, 3.4], "r²SCAN+rVV10": [-0.7, 1.5, 3.1], "optB88-vdW": [-1.0, 1.3, 2.9], "RPBE": [-3.4, -0.7, 1.2], "range": [3.1, 2.6, 2.2], "range_without_RPBE": [0.7, 0.6, 0.5]}}, "backward": {"rev-vdW-DF2_zero_point_change_to_the_top_eV": -0.05, "rev-vdW-DF2_prefactor_over_the_top_at_300_°C_per_s": "8.0e+12", "log10_rate_constant_per_s": {"rev-vdW-DF2": [-1.8, 0.8, 2.7], "r²SCAN+rVV10": [-3.4, -0.5, 1.6], "optB88-vdW": [-2.1, 0.6, 2.5], "RPBE": [-3.5, -0.6, 1.5], "range": [1.7, 1.4, 1.2], "range_without_RPBE": [1.6, 1.3, 1.1]}}}, "in_rev-vdW-DF2": {"apart": {"C2H5*": "C to 1 Si", "C2H4*": "C to 1 Si (×2)", "H*": "H to 1 Mo and 1 Si"}, "along_the_path": {"before": {"eV_against_the_top_on_the_structures_mesh": -0.96, "parting_C4–H7_Å": 1.12, "bonded": "C to 1 Si"}, "top": {"eV_against_the_top_on_the_structures_mesh": 0.0, "parting_C4–H7_Å": 1.71, "bonded": "C to 1 Si; C to 1 Mo; H to 1 Mo"}, "after": {"eV_against_the_top_on_the_structures_mesh": -0.15, "parting_C4–H7_Å": 2.22, "bonded": "C to 1 Si; C to 1 Mo; H to 1 Mo and 1 Si"}}, "at_the_top": {"bonds_to_the_slab_Å": {"C1–Si(s)": [1.91], "C4–Mo(s)": [2.43], "H7–Mo(s)": [1.78]}, "own_bonds_Å": {"C1–H2": 1.1, "C1–H3": 1.11, "C1–C4": 1.51, "C4–H5": 1.1, "C4–H6": 1.1}, "bader_charge_e": -1.01, "bader_charges_e": {"C1": -0.63, "H2": 0.01, "H3": 0.02, "C4": -0.22, "H5": 0.0, "H6": 0.0, "H7": -0.2}, "work_function_eV": {"clean": 5.07, "with_it": 4.64}, "d_band_centre_of_the_bonded_atoms_when_clean_eV": -0.1, "largest_move_of_a_slab_atom_Å": 0.81, "wavenumbers_cm-1": "845i 154 204 248 322 445 503 695 765 985 992 1058 1150 1210 1381 1397 1676 2899 2911 2947 2973", "structure_Å": "C1 0.00 0.00 1.63; H2 -0.34 0.97 2.03; H3 -0.08 -0.75 2.44; C4 1.41 0.07 1.08; H5 1.76 -0.93 0.78; H6 2.12 0.41 1.85; H7 1.70 1.66 0.54; Si(s) -1.21 -0.51 0.24; Mo(s) 1.65 1.04 -1.13"}}, "notes_on_the_results": {"doubts": ["The top moves an atom of the slab by 0.81 Å, so it doesn't simply lie on the face as that was cut."]}, "run_times": ["a search for a fragment's poses with the learned potential PET-MAD (67 atoms): 205 s on 16 vCPUs (Intel Xeon).", "a search for a step's saddles with the learned potential PET-MAD (67 atoms): 914 s on 16 vCPUs (Intel Xeon).", "rev-vdW-DF2 search for a saddle and its ends in our DFT code, with the learned potential PET-MAD choosing the steps (67 atoms): 883 s on 16 vCPUs (Intel Xeon).", "rev-vdW-DF2 relaxation of a slab in our DFT code (60 atoms): 35 s on 16 vCPUs (Intel Xeon).", "rev-vdW-DF2 single point on a slab in our DFT code, with a search for lower electronic states, 3 runs (60 to 67 atoms): 17 to 202 s each on 16 vCPUs (AMD EPYC).", "r²SCAN+rVV10 single point on a slab in our DFT code, with a search for lower electronic states, 2 runs (60 to 67 atoms): 61 to 71 s each on 16 vCPUs (AMD EPYC).", "optB88-vdW single point on a slab in our DFT code, with a search for lower electronic states, 2 runs (60 to 67 atoms): 28 to 101 s each on 16 vCPUs (AMD EPYC, Intel Xeon).", "RPBE single point on a slab in our DFT code, with a search for lower electronic states, 2 runs (60 to 67 atoms): 16 to 34 s each on 16 vCPUs (AMD EPYC, Intel Xeon).", "searches for saddles and their ends with a learned potential, and not DFT (67 atoms): 18 s on one shared H100.", "rev-vdW-DF2 force constants of an adsorbate by finite differences in our DFT code, 2 runs (67 atoms): 274 to 324 s each on 16 vCPUs (AMD EPYC, Intel Xeon)."]}